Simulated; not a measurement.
{"material": "monolayer ZrSe₃ on PdTe₂", "family": "contacts to monolayer semiconductors", "design": {"channel": "ZrSe3", "contact": "PdTe2", "face": null}, "system": "monolayer ZrSe₃ on PdTe₂", "channel": "ZrSe₃", "contact": "PdTe₂", "contact_structure": "1T", "contact_face": "(0001)", "method": "One unstrained sheet on a slab of the contact, relaxed in r²SCAN+rVV10 by our DFT code, with 0.1 eV of Gaussian smearing, from a structure that the learned potential PET-MAD had chosen and relaxed. The free sheet's HSE06 band edges, with spin–orbit shifts from r²SCAN in VASP, are placed by the electrostatic potential at the sheet's innermost atoms. The values are the cells' weighted mean.", "check_against_measurements": {"summary": "Against published spectra of 18 monolayers on clean conductors (such as those of Bruix et al.), hole barriers were 0.20 eV off (root mean square, and 0.64 at worst), and the change from one channel to another 0.13 eV off, while three monolayer transistors' electron barriers (Xing et al. and Liu et al.) were 0.16 to 0.63 eV under the calculated ones. The change from one contact to another is much less sure: in those spectra it was 0.23 eV off, no better than predicting no change (0.20), and in devices, mostly of thicker flakes that were calculated as one sheet, it was 0.34 eV off against 0.42, a gain that rests on one laboratory's series, with only 5 of 14 large calculated changes measured at half their size or more. One more measured contact gave no result, as its relaxation didn't settle. A later comparison, with one spectrum each of MoSSe, WSSe, PtTe₂, phosphorene, arsenene and PbI₂ (such as that of Sakano et al.), was worse: their hole barriers were 0.38 eV off (0.73 for phosphorene), and a change of channel 0.41 eV, against 0.73 for predicting none. Beyond those, only the dichalcogenides of Mo and W, PtSe₂, InSe and GaSe were compared. The other properties, the metallic compounds and most of the other contacts weren't.", "properties": {"electron barrier": {"bar": "missed, with an error of 0.23 eV in a change of contact in spectra, against 0.20 for predicting no change, though it met the bar in devices and, over all the spectra, for a change of channel", "least_change_taken_as_resolved": "0.45 eV"}, "hole barrier": {"bar": "missed, with an error of 0.23 eV in a change of contact in spectra, against 0.20 for predicting no change, though it met the bar in devices and, over all the spectra, for a change of channel", "least_change_taken_as_resolved": "0.45 eV"}}, "failed": {"a barrier's change between two contacts, against spectra": "an error in a change of 0.23 eV, against a bar of 0.40 and 0.20 for predicting no change, though it beat that against devices"}}, "limits": "This is an ideal, clean and static contact to an undoped sheet, unlike a metal that is evaporated straight onto one. The free sheet's edges are moved rigidly, which leaves out the contact's screening of the gap and the mixing of their states. Barriers read from transistors can be far lower. Only pure Fe, Co and Ni have spin, and no charge density wave is looked for, though a contact's free top layer can relax into one. The sheet can shift one thin slab's work function by up to about 0.3 eV.", "definitions": "The electron barrier is the sheet's conduction edge less the Fermi level, and the hole barrier the Fermi level less its valence edge. The spacing is between the two facing planes of atoms. The work of separation parts the two without letting either relax.", "free_sheet": {"structure": "ZrSe₃ type", "lattice_A": [3.761, 5.448], "ionisation_energy_eV": 5.752, "electron_affinity_eV": 4.528}, "values": {"electron_barrier_eV": 0.403, "hole_barrier_eV": 0.821, "work_function_of_slab_underside_eV": 4.8, "vacuum_level_change_on_adding_sheet_eV": 0.143, "rigid_work_of_separation_J_per_m2": 0.289, "spacing_between_outer_planes_A": 3.457}, "cells": [{"contact_thickness": "2 layers", "contact_strains": [0.0368, -0.0434], "area_A2": 225.4, "weight": 1, "values": {"electron_barrier_eV": 0.403, "hole_barrier_eV": 0.821, "work_function_of_slab_underside_eV": 4.8, "vacuum_level_change_on_adding_sheet_eV": 0.143, "rigid_work_of_separation_J_per_m2": 0.289, "spacing_between_outer_planes_A": 3.457}, "largest_force_eV_per_A": 0.017, "structure_from_learned_potential": {"cell_A": [[-11.283, 10.897, 0.0], [-15.044, -5.448, 0.0], [0.0, 0.0, 31.887]], "symbols": ["Zr", "Zr", "Se", "Se", "Se", "Se", "Se", "Se", "Zr", "Zr", "Se", "Se", "Se", "Se", "Se", "Se", "Zr", "Zr", "Se", "Se", "Se", "Se", "Se", "Se", "Zr", "Zr", "Se", "Se", "Se", "Se", "Se", "Se", "Zr", "Zr", "Se", "Se", "Se", "Se", "Se", "Se", "Zr", "Zr", "Se", "Se", "Se", "Se", "Se", "Se", "Zr", "Zr", "Se", "Se", "Se", "Se", "Se", "Se", "Zr", "Zr", "Se", "Se", "Se", "Se", "Se", "Se", "Zr", "Zr", "Se", "Se", "Se", "Se", "Se", "Se", "Zr", "Zr", "Se", "Se", "Se", "Se", "Se", "Se", "Zr", "Zr", "Se", "Se", "Se", "Se", "Se", "Se", "Te", "Te", "Te", "Te", "Te", "Te", "Te", "Te", "Te", "Te", "Te", "Te", "Te", "Te", "Te", "Te", "Pd", "Pd", "Pd", "Pd", "Pd", "Pd", "Pd", "Pd", "Pd", "Pd", "Pd", "Pd", "Pd", "Pd", "Pd", "Pd", "Te", "Te", "Te", "Te", "Te", "Te", "Te", "Te", "Te", "Te", "Te", "Te", "Te", "Te", "Te", "Te", "Te", "Te", "Te", "Te", "Te", "Te", "Te", "Te", "Te", "Te", "Te", "Te", "Te", "Te", "Te", "Te", "Pd", "Pd", "Pd", "Pd", "Pd", "Pd", "Pd", "Pd", "Pd", "Pd", "Pd", "Pd", "Pd", "Pd", "Pd", "Pd", "Te", "Te", "Te", "Te", "Te", "Te", "Te", "Te", "Te", "Te", "Te", "Te", "Te", "Te", "Te", "Te"], "positions_A": [[-31.801, 14.339, 23.242], [-29.926, 17.066, 20.27], [-31.804, 15.878, 18.638], [-29.922, 15.506, 24.881], [-31.798, 18.226, 18.59], [-29.914, 18.605, 24.856], [-31.801, 17.066, 22.241], [-29.91, 19.791, 21.242], [-28.03, 8.889, 23.245], [-26.155, 11.605, 20.282], [-28.027, 10.473, 18.576], [-26.15, 10.051, 24.886], [-28.042, 12.822, 18.699], [-26.157, 13.156, 24.862], [-28.035, 11.608, 22.252], [-26.155, 14.337, 21.249], [-28.039, 14.338, 23.243], [-26.169, 17.052, 20.266], [-28.064, 15.89, 18.605], [-26.16, 15.503, 24.884], [-28.041, 18.24, 18.627], [-26.153, 18.603, 24.855], [-28.04, 17.06, 22.242], [-26.156, 19.785, 21.24], [-24.269, 8.891, 23.239], [-22.38, 11.622, 20.278], [-24.232, 10.459, 18.617], [-22.389, 10.055, 24.88], [-24.296, 12.805, 18.669], [-22.393, 13.158, 24.865], [-24.266, 11.612, 22.25], [-22.394, 14.341, 21.248], [-24.276, 14.337, 23.244], [-22.414, 17.061, 20.272], [-24.273, 15.916, 18.561], [-22.398, 15.505, 24.885], [-24.315, 18.262, 18.662], [-22.397, 18.604, 24.854], [-24.286, 17.057, 22.242], [-22.394, 19.786, 21.238], [-20.509, 8.891, 23.237], [-18.62, 11.623, 20.271], [-20.481, 10.416, 18.667], [-18.631, 10.054, 24.88], [-20.51, 12.763, 18.58], [-18.629, 13.159, 24.864], [-20.5, 11.619, 22.247], [-18.632, 14.344, 21.252], [-20.513, 14.34, 23.246], [-18.642, 17.075, 20.28], [-20.505, 15.872, 18.665], [-18.634, 15.505, 24.884], [-20.558, 18.219, 18.606], [-18.638, 18.608, 24.861], [-20.523, 17.065, 22.246], [-18.634, 19.792, 21.241], [-16.75, 8.89, 23.238], [-14.863, 11.608, 20.273], [-16.743, 10.453, 18.601], [-14.87, 10.052, 24.879], [-16.724, 12.803, 18.642], [-14.866, 13.154, 24.861], [-16.743, 11.613, 22.246], [-14.866, 14.339, 21.252], [-16.749, 14.339, 23.245], [-14.876, 17.06, 20.28], [-16.762, 15.865, 18.676], [-14.87, 15.5, 24.887], [-16.76, 18.216, 18.597], [-14.875, 18.608, 24.863], [-16.755, 17.066, 22.251], [-14.876, 19.788, 21.249], [-12.992, 8.889, 23.234], [-11.103, 11.61, 20.266], [-12.971, 10.466, 18.575], [-11.113, 10.054, 24.876], [-12.987, 12.813, 18.666], [-11.103, 13.153, 24.859], [-12.982, 11.609, 22.243], [-11.106, 14.338, 21.244], [-9.233, 8.89, 23.236], [-7.354, 11.624, 20.263], [-9.202, 10.439, 18.608], [-7.356, 10.058, 24.878], [-9.25, 12.784, 18.6], [-7.344, 13.157, 24.857], [-9.226, 11.614, 22.24], [-7.346, 14.344, 21.241], [-19.417, 4.104, 15.143], [-15.642, 5.484, 15.126], [-11.888, 6.844, 15.124], [-8.132, 8.213, 15.144], [-16.616, 1.401, 15.069], [-12.859, 2.773, 15.095], [-9.097, 4.109, 15.092], [-5.328, 5.488, 15.072], [-13.845, -1.33, 15.12], [-10.08, 0.049, 15.106], [-6.323, 1.403, 15.098], [-2.56, 2.778, 15.124], [-11.001, -4.051, 15.15], [-7.24, -2.674, 15.176], [-3.477, -1.333, 15.168], [0.288, 0.048, 15.155], [-18.884, 1.857, 13.706], [-15.122, 3.225, 13.713], [-11.361, 4.58, 13.718], [-7.605, 5.944, 13.729], [-16.093, -0.884, 13.714], [-12.337, 0.484, 13.73], [-8.572, 1.84, 13.705], [-4.81, 3.206, 13.716], [-13.258, -3.604, 13.758], [-9.498, -2.239, 13.773], [-5.736, -0.885, 13.767], [-1.978, 0.486, 13.78], [-21.69, 4.579, 13.77], [-17.932, 5.946, 13.789], [-14.165, 7.308, 13.762], [-10.407, 8.675, 13.772], [-17.389, 3.7, 12.375], [-13.622, 5.052, 12.37], [-9.866, 6.416, 12.378], [-21.154, 2.32, 12.373], [-14.593, 0.936, 12.356], [-10.837, 2.293, 12.354], [-7.07, 3.666, 12.355], [-18.35, -0.431, 12.349], [-11.752, -1.795, 12.393], [-7.99, -0.448, 12.386], [-4.233, 0.918, 12.392], [-15.519, -3.17, 12.388], [-20.189, 6.397, 12.418], [-16.434, 7.75, 12.414], [-12.668, 9.132, 12.411], [-23.949, 5.033, 12.406], [-19.746, 4.086, 9.766], [-15.984, 5.448, 9.766], [-12.224, 6.81, 9.766], [-8.462, 8.172, 9.766], [-16.925, 1.362, 9.766], [-13.164, 2.724, 9.766], [-9.403, 4.086, 9.766], [-5.642, 5.448, 9.766], [-14.104, -1.362, 9.766], [-10.343, 0.0, 9.766], [-6.582, 1.362, 9.766], [-2.821, 2.724, 9.766], [-11.283, -4.086, 9.766], [-7.522, -2.724, 9.766], [-3.761, -1.362, 9.766], [0.0, 0.0, 9.766], [-19.119, 1.816, 8.396], [-15.358, 3.178, 8.396], [-11.597, 4.54, 8.396], [-7.836, 5.902, 8.396], [-16.298, -0.908, 8.396], [-12.537, 0.454, 8.396], [-8.776, 1.816, 8.396], [-5.015, 3.178, 8.396], [-13.477, -3.632, 8.396], [-9.716, -2.27, 8.396], [-5.955, -0.908, 8.396], [-2.194, 0.454, 8.396], [-21.94, 4.54, 8.396], [-18.178, 5.902, 8.396], [-14.417, 7.264, 8.396], [-10.656, 8.626, 8.396], [-17.552, 3.632, 7.0], [-13.791, 4.994, 7.0], [-10.03, 6.356, 7.0], [-21.313, 2.27, 7.0], [-14.731, 0.908, 7.0], [-10.97, 2.27, 7.0], [-7.209, 3.632, 7.0], [-18.492, -0.454, 7.0], [-11.91, -1.816, 7.0], [-8.149, -0.454, 7.0], [-4.388, 0.908, 7.0], [-15.671, -3.178, 7.0], [-20.372, 6.356, 7.0], [-16.611, 7.718, 7.0], [-12.85, 9.08, 7.0], [-24.134, 4.994, 7.0]]}, "structure_after_dft": {"cell_A": [[-11.283, 10.897, 0.0], [-15.044, -5.448, 0.0], [0.0, 0.0, 31.887]], "symbols": ["Zr", "Zr", "Se", "Se", "Se", "Se", "Se", "Se", "Zr", "Zr", "Se", "Se", "Se", "Se", "Se", "Se", "Zr", "Zr", "Se", "Se", "Se", "Se", "Se", "Se", "Zr", "Zr", "Se", "Se", "Se", "Se", "Se", "Se", "Zr", "Zr", "Se", "Se", "Se", "Se", "Se", "Se", "Zr", "Zr", "Se", "Se", "Se", "Se", "Se", "Se", "Zr", "Zr", "Se", "Se", "Se", "Se", "Se", "Se", "Zr", "Zr", "Se", "Se", "Se", "Se", "Se", "Se", "Zr", "Zr", "Se", "Se", "Se", "Se", "Se", "Se", "Zr", "Zr", "Se", "Se", "Se", "Se", "Se", "Se", "Zr", "Zr", "Se", "Se", "Se", "Se", "Se", "Se", "Te", "Te", "Te", "Te", "Te", "Te", "Te", "Te", "Te", "Te", "Te", "Te", "Te", "Te", "Te", "Te", "Pd", "Pd", "Pd", "Pd", "Pd", "Pd", "Pd", "Pd", "Pd", "Pd", "Pd", "Pd", "Pd", "Pd", "Pd", "Pd", "Te", "Te", "Te", "Te", "Te", "Te", "Te", "Te", "Te", "Te", "Te", "Te", "Te", "Te", "Te", "Te", "Te", "Te", "Te", "Te", "Te", "Te", "Te", "Te", "Te", "Te", "Te", "Te", "Te", "Te", "Te", "Te", "Pd", "Pd", "Pd", "Pd", "Pd", "Pd", "Pd", "Pd", "Pd", "Pd", "Pd", "Pd", "Pd", "Pd", "Pd", "Pd", "Te", "Te", "Te", "Te", "Te", "Te", "Te", "Te", "Te", "Te", "Te", "Te", "Te", "Te", "Te", "Te"], "positions_A": [[-31.801, 14.343, 23.151], [-29.923, 17.069, 20.199], [-31.813, 15.867, 18.599], [-29.921, 15.518, 24.779], [-31.795, 18.231, 18.54], [-29.915, 18.615, 24.781], [-31.8, 17.069, 22.185], [-29.913, 19.79, 21.163], [-28.032, 8.891, 23.154], [-26.155, 11.606, 20.213], [-28.037, 10.457, 18.539], [-26.152, 10.064, 24.784], [-28.032, 12.825, 18.634], [-26.161, 13.165, 24.783], [-28.039, 11.611, 22.195], [-26.155, 14.338, 21.17], [-28.04, 14.34, 23.151], [-26.168, 17.056, 20.199], [-28.061, 15.878, 18.574], [-26.162, 15.514, 24.784], [-28.031, 18.247, 18.567], [-26.156, 18.613, 24.78], [-28.042, 17.064, 22.186], [-26.157, 19.786, 21.162], [-24.272, 8.893, 23.152], [-22.381, 11.622, 20.216], [-24.248, 10.444, 18.584], [-22.39, 10.068, 24.779], [-24.282, 12.807, 18.616], [-22.395, 13.168, 24.788], [-24.272, 11.615, 22.196], [-22.396, 14.341, 21.171], [-24.278, 14.339, 23.157], [-22.412, 17.063, 20.21], [-24.28, 15.904, 18.532], [-22.398, 15.517, 24.786], [-24.295, 18.269, 18.608], [-22.397, 18.615, 24.78], [-24.287, 17.06, 22.191], [-22.395, 19.788, 21.162], [-20.51, 8.894, 23.149], [-18.62, 11.624, 20.205], [-20.495, 10.41, 18.624], [-18.631, 10.067, 24.779], [-20.507, 12.773, 18.534], [-18.631, 13.17, 24.788], [-20.503, 11.622, 22.194], [-18.635, 14.343, 21.172], [-20.514, 14.343, 23.158], [-18.639, 17.075, 20.214], [-20.519, 15.862, 18.629], [-18.631, 15.518, 24.783], [-20.542, 18.222, 18.557], [-18.637, 18.619, 24.784], [-20.522, 17.068, 22.194], [-18.638, 19.792, 21.163], [-16.752, 8.892, 23.149], [-14.863, 11.61, 20.203], [-16.754, 10.441, 18.561], [-14.872, 10.065, 24.78], [-16.725, 12.809, 18.594], [-14.87, 13.165, 24.784], [-16.746, 11.615, 22.19], [-14.867, 14.34, 21.17], [-16.75, 14.341, 23.154], [-14.874, 17.063, 20.207], [-16.767, 15.86, 18.628], [-14.87, 15.514, 24.784], [-16.755, 18.226, 18.544], [-14.877, 18.617, 24.782], [-16.755, 17.07, 22.194], [-14.878, 19.789, 21.167], [-12.994, 8.891, 23.148], [-11.105, 11.61, 20.203], [-12.982, 10.452, 18.542], [-11.114, 10.067, 24.778], [-12.976, 12.818, 18.612], [-11.106, 13.164, 24.783], [-12.987, 11.612, 22.189], [-11.108, 14.337, 21.166], [-9.234, 8.892, 23.15], [-7.354, 11.624, 20.199], [-9.219, 10.43, 18.568], [-7.355, 10.071, 24.778], [-9.238, 12.793, 18.554], [-7.345, 13.168, 24.782], [-9.229, 11.618, 22.187], [-7.349, 14.343, 21.164], [-19.458, 4.135, 15.137], [-15.689, 5.511, 15.123], [-11.931, 6.87, 15.125], [-8.172, 8.242, 15.136], [-16.656, 1.42, 15.083], [-12.895, 2.793, 15.096], [-9.136, 4.135, 15.094], [-5.373, 5.508, 15.079], [-13.878, -1.308, 15.118], [-10.117, 0.069, 15.11], [-6.356, 1.423, 15.108], [-2.594, 2.798, 15.125], [-11.035, -4.023, 15.147], [-7.273, -2.647, 15.166], [-3.512, -1.304, 15.158], [0.252, 0.074, 15.147], [-18.912, 1.879, 13.712], [-15.153, 3.246, 13.719], [-11.389, 4.604, 13.716], [-7.636, 5.97, 13.722], [-16.116, -0.86, 13.715], [-12.362, 0.508, 13.723], [-8.596, 1.864, 13.71], [-4.835, 3.23, 13.718], [-13.284, -3.579, 13.748], [-9.525, -2.212, 13.762], [-5.762, -0.856, 13.756], [-2.005, 0.514, 13.764], [-21.72, 4.608, 13.756], [-17.965, 5.974, 13.771], [-14.197, 7.333, 13.753], [-10.44, 8.7, 13.762], [-17.41, 3.718, 12.389], [-13.643, 5.07, 12.384], [-9.888, 6.441, 12.386], [-21.17, 2.344, 12.388], [-14.61, 0.964, 12.37], [-10.849, 2.318, 12.37], [-7.089, 3.688, 12.371], [-18.365, -0.406, 12.367], [-11.775, -1.768, 12.396], [-8.009, -0.417, 12.392], [-4.253, 0.952, 12.396], [-15.537, -3.141, 12.394], [-20.215, 6.428, 12.414], [-16.456, 7.78, 12.415], [-12.694, 9.155, 12.413], [-23.972, 5.057, 12.407], [-19.746, 4.086, 9.88], [-15.984, 5.448, 9.88], [-12.224, 6.81, 9.88], [-8.462, 8.172, 9.88], [-16.925, 1.362, 9.88], [-13.164, 2.724, 9.88], [-9.403, 4.086, 9.88], [-5.642, 5.448, 9.88], [-14.104, -1.362, 9.88], [-10.343, 0.0, 9.88], [-6.582, 1.362, 9.88], [-2.821, 2.724, 9.88], [-11.283, -4.086, 9.88], [-7.522, -2.724, 9.88], [-3.761, -1.362, 9.88], [0.0, 0.0, 9.88], [-19.119, 1.816, 8.524], [-15.358, 3.178, 8.524], [-11.597, 4.54, 8.524], [-7.836, 5.902, 8.524], [-16.298, -0.908, 8.524], [-12.537, 0.454, 8.524], [-8.776, 1.816, 8.524], [-5.015, 3.178, 8.524], [-13.477, -3.632, 8.524], [-9.716, -2.27, 8.524], [-5.955, -0.908, 8.524], [-2.194, 0.454, 8.524], [-21.94, 4.54, 8.524], [-18.178, 5.902, 8.524], [-14.417, 7.264, 8.524], [-10.656, 8.626, 8.524], [-17.552, 3.632, 7.132], [-13.791, 4.994, 7.132], [-10.03, 6.356, 7.132], [-21.313, 2.27, 7.132], [-14.731, 0.908, 7.132], [-10.97, 2.27, 7.132], [-7.209, 3.632, 7.132], [-18.492, -0.454, 7.132], [-11.91, -1.816, 7.132], [-8.149, -0.454, 7.132], [-4.388, 0.908, 7.132], [-15.671, -3.178, 7.132], [-20.372, 6.356, 7.132], [-16.611, 7.718, 7.132], [-12.85, 9.08, 7.132], [-24.134, 4.994, 7.132]]}}], "run_times": ["starting structure from the learned potential PET-MAD (184 atoms): 55 s on 16 vCPUs (AMD EPYC).", "r²SCAN+rVV10 relaxation in our DFT code (184 atoms): 6,137 s on 60 vCPUs (Intel Xeon).", "r²SCAN+rVV10 single point in our DFT code (184 atoms): 464 s on 60 vCPUs (Intel Xeon).", "r²SCAN+rVV10 single points on the whole and its two parts in our DFT code (184 atoms): 2,000 s on 60 vCPUs (Intel Xeon)."]}